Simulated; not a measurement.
{"formula": "Pd2ZrSn", "space_group": "Fm-3m", "property": "relaxed structure and ground state", "method": {"name": "r²SCAN", "program": "ABINIT 10.8.3", "in_general": "The crystal is relaxed with density functional theory in ABINIT, a plane-wave PAW code, using r²SCAN, a meta-GGA functional, with spin. DFT starts from a learned potential's guess (PET-MAD or PET-OMat) where that lies near the starting structure, and from the starting structure too where the guess goes far. A few collinear magnetic orders are tried wherever a moment survives, and the relaxation keeps the starting symmetry unless such an order lowers it. All this is at 0 K, for perfectly ordered crystals, without zero-point energy, spin–orbit coupling, a Hubbard U or long-range dispersion forces. ABINIT's PAW files are the JTH set, which was made with PBE.", "caveats": ["Grey tin, the reference for Sn, really lies about 0.02 eV per atom below white tin, the metal (Mehl et al., arXiv:2010.07168), and r²SCAN makes that 0.13. So a metal's formation energy can be about 0.1 eV too high for each Sn atom, as our fit to measured intermetallics also finds, with a wide scatter. That changes its energy above competing phases only as far as elemental Sn is one of those competing phases."]}, "notes": ["Grey tin, the reference for Sn, really lies about 0.02 eV per atom below white tin, the metal (Mehl et al., arXiv:2010.07168), and r²SCAN makes that 0.13. So a metal's formation energy can be about 0.1 eV too high for each Sn atom, as our fit to measured intermetallics also finds, with a wide scatter. That changes its energy above competing phases only as far as elemental Sn is one of those competing phases."], "values": {"volume_Å3_per_atom": 17.98, "density_g_per_cm3": 9.76, "formation_energy_eV_per_atom": -0.745, "band_gap_eV": 0.0, "magnetic_order": "none"}, "structure": {"cell": {"a": 6.601}, "sites": [["Pd", "8c", 0.25, 0.25, 0.25], ["Zr", "4a", 0, 0, 0], ["Sn", "4b", 0.5, 0.5, 0.5]], "relaxed_in": "r²SCAN", "starting_structure": "a calculated one from the Materials Cloud three-dimensional crystals database, as copied in the data set Massive Atomic Diversity", "before_relaxation": {"space_group": "Fm-3m", "cell": {"a": 6.542}, "sites": [["Pd", "8c", 0.25, 0.25, 0.25], ["Zr", "4a", 0, 0, 0], ["Sn", "4b", 0.5, 0.5, 0.5]]}}, "notes_on_the_results": {"notes": ["Relaxed Pd₂ZrSn: space group Fm-3m, 4 atoms in the primitive cell, 17.98 Å³ per atom, 9.76 g/cm³", "Neighbours: Pd has 4 Sn at 2.86 Å, 4 Zr at 2.86 Å and 6 Pd at 3.30 Å. Zr has 8 Pd at 2.86 Å and 6 Sn at 3.30 Å. Sn has 8 Pd at 2.86 Å and 6 Zr at 3.30 Å.", "Formation energy: −0.745 eV per atom, from fcc Pd (space group Fm-3m, ferromagnetic in r²SCAN, unlike the real metal; the moments lower it by about 10 meV per atom), ω-Zr (space group P6/mmm, lower in r²SCAN than its usual form) and grey Sn (space group Fd-3m).", "Magnetism: no moments. No lower state came from starting with parallel spins.", "Band gap (r²SCAN): none, so it is a metal. The density of states at the Fermi level, averaged over about 0.1 eV, is 0.41 per eV per atom."]}, "run_times": {"this_calculation": ["ABINIT, r²SCAN single point, 3 runs (4 atoms, light settings): from 42 s (7×7×7 k-mesh) to 2.2 min (7×7×7 k-mesh, spin-polarised) on 16 vCPUs, summing to 4.5 min.", "The learned potential PET-OMat, finite-difference Hessian to precondition DFT's relaxation, 2 runs (4 atoms): 11 to 12 s each on 4 vCPUs (AMD EPYC).", "ABINIT, r²SCAN relaxation, 2 runs (4 atoms, 2 steps): 2.1 min (7×7×7 k-mesh) and 2.3 min (12×12×12 k-mesh) on 16 vCPUs (AMD EPYC).", "ABINIT, r²SCAN single point with band energies (4 atoms, 9×9×9 k-mesh, bands at 68 k-points): 4.3 min on 16 vCPUs (AMD EPYC).", "Together these used 3.5 vCPU-hours."]}}